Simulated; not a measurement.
{"formula": "Li2AcAlO4", "space_group": "I-42m", "property": "orbital make-up of the electronic states", "method": {"name": "r²SCAN, with Löwdin's projections of the states", "program": "our DFT code", "known_error": "In our tests on 61 crystals, our DFT code and VASP agreed within 0.05 eV on a centre and 1 point on a share nine times in ten, but another choice of orbitals often changes a share by 10 to 60% of itself, and typically moves a centre by 0.1 eV, or by 0.3 for an early metal's d and 0.7 for a metal's p."}, "notes": ["Our DFT code projects the states on free atoms' orbitals, made orthogonal by Löwdin's method, and our own script averages over energy, so counts and shares are approximate.", "A shell's centre is the mean energy of the middle 80% of its filled states, over all its element's atoms, and its marks are the means around their 10% and 90% points. Its count includes its share of the bonds, so a formally empty shell has one too.", "What a shell has below the lowest energy that is counted, as in the 2s bands of N, O and F, is left out, so its count can be short.", "Energies are from the valence-band top, and states are counted down to −12 eV. A shell may have gaps between its marks, so its centre is a mean and needn't be a level. Weight in a distant band can pull a mark far out, and the centre too.", "The shares of the highest filled and the lowest empty state are means over any states that are degenerate with them. Those within 0.3 eV can differ, since a flatter band nearby can outweigh that state.", "The d shell of Ac is wide enough to take in part of the neighbours' states, so its weight in the filled states can be too high.", "The f shell of Ac is empty in the free atom, so its count is mixed in from other states, and its weight in the filled states depends much on the projection.", "r²SCAN puts the empty f levels of Ac too low, so their share of the lowest empty states can be too high.", "The values leave out spin–orbit coupling.", "The remaining notes are on the crystal's structure and ground state.", "The gap in r²SCAN is typically 20 to 30% too narrow, by our tests.", "With spin–orbit coupling a gap in r²SCAN is usually too narrow, so it needn't be nearer the real one than the gap without."], "caution": "Some of these results are doubtful; see the notes after them.", "structure": {"cell": {"a": 5.287, "c": 6.823}, "sites": [["Li", "4d", 0, 0.5, 0.25], ["Al", "2a", 0, 0, 0], ["Ac", "2b", 0, 0, 0.5], ["O", "8i", 0.1932, 0.1932, 0.1514]], "relaxed_in": "r²SCAN", "starting_structure": "a calculated one from the Alexandria database"}, "values": {"filled_shells": {"Al 3p": {"electrons_per_atom": 0.7, "centre_eV": -2.59, "lower_mark_eV": -3.6, "upper_mark_eV": -1.5}, "Ac 6d": {"electrons_per_atom": 1.2, "centre_eV": -2.19, "lower_mark_eV": -3.8, "upper_mark_eV": -0.9}, "Ac 5f": {"electrons_per_atom": 0.5, "centre_eV": -1.77, "lower_mark_eV": -3.6, "upper_mark_eV": -0.5}, "O 2p": {"electrons_per_atom": 5.1, "centre_eV": -1.59, "lower_mark_eV": -3.3, "upper_mark_eV": -0.5}}, "shares_within_0.3_eV_of_the_valence_band_top_percent": {"O 2p": 92, "Ac 5f": 2, "Ac 6d": 1, "the rest": 6}, "shares_within_0.3_eV_of_the_conduction_band_bottom_percent": {"Ac 6d": 6, "Ac 5f": 5, "O 2p": 4, "the rest": 84}, "shares_of_the_highest_filled_state_percent": {"O 2p": 91, "Ac 5f": 2, "the rest": 6}, "shares_of_the_lowest_empty_state_percent": {"Ac 6d": 5, "Ac 5f": 5, "O 2p": 1, "the rest": 88}}, "ground_state": {"method": "r²SCAN", "program": "our DFT code", "energy_above_hull_meV_per_atom": 26, "magnetic_order": "none"}, "notes_on_the_results": {"notes": ["The rest of the states lies in shells that aren't named, such as most elements' outer s, or in no orbital, as between the atoms. At the conduction-band bottom it is so large that the named shells are a poor description. Most metals' empty p shells aren't projected on, so their neighbours' counts and shares take in part of that weight."]}, "run_times": {"this_property": ["Our DFT code, r²SCAN single point with density of states (8 atoms, 7×7×7 k-mesh, 15×15×15 k-mesh for the density of states): 15 s on 16 vCPUs (Intel Xeon)."]}}